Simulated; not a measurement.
{"formula": "Si", "space_group": "Fd-3m", "property": "the elastic constants, and the bulk, shear and Young's moduli", "method": {"name": "small strains, starting from the crystal as relaxed in BLYP", "program": "our DFT code", "run_in": "BLYP", "as_run": ["Our DFT code strained the relaxed crystal, in BLYP."], "in_general": "The cell is strained slightly along each independent direction, its atoms are relaxed, and the elastic constants are read from the stresses, in the ground state's own method and magnetic order. The moduli are Hill's means for a dense polycrystal at 0 K. They say how a perfect crystal gives at first, and nothing of when it yields or breaks. Our DFT code, VASP or ABINIT gives the forces and stresses, and our own scripts fit the constants to them. Outside our DFT code they also relax the atoms, and they correct VASP's stress for its cutoff."}, "notes": ["Our DFT code strained the relaxed crystal, in BLYP."], "structure": {"origin_choice": 2, "cell": {"a": 5.533}, "sites": [["Si", "8a", 0.125, 0.125, 0.125]], "relaxed_in": "BLYP", "starting_structure": "a measured one from the Crystallography Open Database"}, "values": {"bulk_modulus_in_GPa": 78, "shear_modulus_in_GPa": 64, "Young's_modulus_in_GPa": 150}, "notes_on_the_results": {"notes": ["Elastic constants in GPa (atoms relaxed under strains of about 1%): C₁₁ = 145, C₁₂ = 44.9, C₄₄ = 74.8.", "A polycrystal, by Hill's mean: bulk modulus 78.2 GPa, shear modulus 63.7 GPa, Young's modulus 150 GPa, Poisson's ratio 0.18."]}, "run_times": {"this_calculation": ["Our DFT code, BLYP relaxation in a fixed cell for the elastic constants, 2 runs (2 atoms, 11×11×11 k-mesh, 3 steps): 9 s each on 4 vCPUs (Intel Xeon)."]}}